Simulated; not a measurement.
{"material": "amorphous SiO₂/largely crystalline HfO₂ with an oxide layer of 75% Al and 25% Te", "family": "dipole layers between amorphous silica and largely crystalline hafnia", "design": {"dopant": "Al", "codopant": "Te", "share": 25}, "added_cations_1e14_per_cm2": {"Al": 5.44, "Te": 1.81}, "method": "Learned potentials made this structure. NEP89 quenched the two films, and PET-MAD relaxed them, and then, with every mass set to 25 u, melted the middle of the stack at 5000 K, held it at 3200 K for 4.5 ps, cooled it to 1400 K in 9 ps and then to 100 K, and relaxed it. r²SCAN at 500 eV (PAW, Γ point, dipole correction) then relaxed it for up to 12 steps, towards 0.12 eV/Å. Atoms tagged 0 stayed where the potentials put them, and those tagged 2 moved as one body. The undoped stacks' and crystalline oxides' values were calculated beforehand in the DFT code, with the same PAW files. A threshold shift is the vacuum step of a blank, which is the same stack with a layer of HfO₂, less this stack's.", "check_against_measurements": "This method missed its check: for six elements, differences between mean shifts were 0.32 V off, where 0.25 was allowed and predicting no change gives 0.44. That supports a large change's direction, and not its size. The other quantities are unchecked. Measured with Al alone, in other stacks: +40 mV for each 10¹⁴/cm² (Suarez-Segovia et al., IEEE Electron Device Letters), and +0.12 V for 0.56 nm of its oxide (Zheng et al., IEEE Transactions on Electron Devices, 2022). No measured shift was compared for Te.", "limits": "There is no silicon channel, gate metal or fixed charge, and the layer was put at the interface by hand. The potentials have no explicit long-range electrostatics. PET-MAD's energies favour large dipoles more than r²SCAN's do, so it probably exaggerates differences between layers. The slab's free faces can set its gap. The melt's height is fixed by an assumed volume for each oxide, which the added thickness mostly repeats.", "note": "This is one small glass. Its step scatters from glass to glass by 0.6 to 1.2 V, depending on the layer, so only the mean of many is a prediction. A state's shares are as the DFT code divides it among the atoms, and another division would give other shares.", "zero_of_the_shifts": "The blank only adds HfO₂ to HfO₂, which should shift nothing, yet its vacuum step lies 0.26 ± 0.05 V from that of the stack with no layer, for an unknown cause. So the zero of these shifts is unsure by about that much, and those from the blank were mostly more negative than the measured ones. This layer's mean shift is negative from the blank and positive from the stack with no layer, so the calculation doesn't show which way it moves a threshold.", "threshold_shift_of_all_cells_V": {"mean": -0.056, "standard_error": 0.079, "cells": 127, "mean_from_the_stack_with_no_layer": 0.21}, "r2SCAN": {"vacuum_step_hafnia_less_silica_eV": -0.164, "slab_gap_eV": 3.463, "highest_filled_state_shares": {"O": 0.96, "Si": 0.0, "Hf": 0.04, "Al": 0.0, "Te": 0.0}, "lowest_empty_state_shares": {"O": 0.49, "Si": 0.05, "Hf": 0.02, "Al": 0.0, "Te": 0.43}, "threshold_shift_V": -0.632, "largest_force_left_eV_per_angstrom": 0.231, "dopants": {"Al": {"effective_coordination_number": 4.02, "oxygen_bond_angstrom": 1.775, "share_of_its_oxygens_on_Si": 0.24, "share_of_its_oxygens_on_Hf": 0.59}, "Te": {"effective_coordination_number": 2.95, "oxygen_bond_angstrom": 1.901, "share_of_its_oxygens_on_Si": 0.33, "share_of_its_oxygens_on_Hf": 0.5}}, "Si_O_Si_bridges": 44, "oxygens_on_one_Si": 8, "O_O_bonds": 0}, "structure_from_the_learned_potentials": {"cell_angstrom": [10.5, 10.5, 29.0], "elements": "O Si O O Si O O O Si O O O Si Si O O Si O O Si Si Si O O O O O O O Si Si O O Si O Si Si O Si O O O O O O O Si O O Si O Si O Si O Si O O O Si O O O Si O O Si Si O O O O O O Hf O O Hf O Hf O Hf O O Hf O O O O O O Hf O O Hf Hf O O Hf O Hf O O O O O O Hf Hf Hf O Hf O Hf Hf O Hf O O O O Hf O O O Hf Hf O O Hf O O O Hf O O Hf O O O Hf O O O O O O Al O O Te Al O O Te O O O Al Al O O O Al Al", "tags": "111010011110011110000000011011011100110100001000111110100110100100001011222122221211212122112121111122112111112221121122112212211222121112221221111111111111111111111", "positions_angstrom": [[7.104, 9.666, 12.373], [8.448, 0.175, 11.85], [5.955, 6.16, 9.283], [5.727, 4.44, 7.445], [2.019, 8.066, 13.946], [9.86, 3.636, 6.045], [4.069, 10.345, 7.784], [7.629, 7.737, 10.6], [2.02, 0.773, 10.715], [7.044, 3.883, 9.9], [6.048, 7.19, 12.764], [3.89, 1.062, 5.441], [5.192, 7.603, 6.229], [4.417, 2.147, 11.603], [0.936, 4.728, 9.986], [3.28, 5.658, 9.149], [1.688, 5.981, 9.298], [2.062, 2.992, 5.794], [9.553, 6.292, 6.203], [6.739, 4.906, 8.602], [4.602, 10.347, 6.238], [10.162, 10.208, 6.671], [0.714, 2.523, 7.981], [4.682, 3.587, 5.357], [3.867, 2.398, 7.7], [8.681, 7.715, 13.066], [2.927, 1.49, 11.854], [0.279, 1.008, 5.874], [8.908, 2.291, 9.138], [8.47, 8.665, 9.542], [3.622, 2.554, 6.08], [1.554, 7.286, 10.245], [2.021, 9.688, 10.996], [7.331, 7.954, 12.192], [6.201, 0.14, 6.406], [4.479, 6.776, 9.073], [9.814, 6.593, 13.367], [0.528, 1.392, 10.467], [4.22, 1.172, 8.726], [2.71, 1.022, 9.322], [7.399, 4.626, 5.469], [4.439, 8.884, 5.531], [8.222, 4.952, 7.916], [5.248, 6.187, 5.434], [5.038, 1.503, 10.136], [1.017, 6.368, 7.91], [5.783, 4.693, 5.852], [9.318, 7.638, 8.539], [10.226, 6.025, 11.907], [0.226, 4.57, 11.447], [2.762, 7.762, 12.519], [2.647, 8.225, 10.969], [9.549, 0.36, 12.972], [8.778, 4.847, 6.369], [4.076, 7.909, 10.209], [7.301, 9.563, 6.909], [8.658, 9.953, 6.13], [1.486, 4.134, 12.473], [0.657, 7.195, 14.047], [10.303, 7.266, 7.294], [6.674, 0.754, 14.645], [10.142, 0.188, 8.225], [4.367, 7.405, 7.6], [8.227, 2.898, 10.468], [7.586, 9.566, 8.511], [0.325, 8.695, 6.641], [10.347, 1.604, 8.992], [0.586, 2.57, 6.366], [9.398, 3.653, 11.34], [6.732, 8.081, 6.506], [9.054, 9.787, 10.6], [2.112, 4.015, 16.669], [8.713, 9.455, 21.629], [5.214, 6.732, 21.828], [1.714, 8.207, 23.214], [6.743, 5.912, 15.583], [3.456, 1.811, 23.637], [10.46, 0.37, 22.107], [5.207, 4.203, 21.631], [10.46, 5.619, 22.114], [2.114, 6.582, 17.685], [5.216, 8.206, 23.218], [4.826, 9.714, 17.699], [1.165, 1.306, 15.026], [6.962, 0.368, 22.115], [1.519, 9.606, 14.057], [6.959, 1.808, 23.643], [4.139, 10.164, 13.793], [10.464, 9.502, 23.581], [1.712, 6.732, 21.826], [10.462, 0.478, 20.035], [8.94, 4.452, 19.373], [1.71, 1.483, 21.822], [0.008, 8.3, 19.138], [8.708, 2.955, 23.218], [1.534, 7.062, 19.561], [3.168, 8.324, 19.21], [3.503, 0.464, 19.843], [5.3, 6.85, 14.71], [3.996, 1.643, 15.673], [1.708, 2.954, 23.215], [6.967, 9.502, 23.591], [4.922, 7.064, 16.826], [9.381, 9.717, 15.49], [3.463, 7.062, 23.637], [6.112, 7.776, 19.292], [1.614, 1.193, 17.85], [3.708, 0.928, 17.684], [9.15, 9.579, 19.506], [3.29, 4.771, 18.144], [10.46, 1.808, 23.639], [3.461, 5.619, 22.112], [8.712, 6.733, 21.827], [0.795, 2.608, 16.603], [1.506, 2.018, 19.651], [8.71, 1.485, 21.825], [8.234, 4.466, 15.645], [8.446, 5.21, 17.495], [3.466, 9.505, 23.589], [10.465, 7.06, 23.642], [5.653, 1.651, 17.942], [6.703, 6.483, 17.948], [5.219, 9.453, 21.632], [5.212, 1.481, 21.829], [7.344, 5.574, 19.786], [8.714, 8.206, 23.215], [6.961, 5.618, 22.116], [10.496, 5.666, 19.988], [6.317, 8.637, 14.891], [3.461, 0.369, 22.112], [6.951, 4.251, 23.592], [1.718, 9.454, 21.628], [8.522, 0.288, 17.997], [5.208, 2.956, 23.217], [6.908, 0.05, 19.988], [7.613, 2.933, 18.704], [4.931, 9.24, 19.634], [8.702, 4.205, 21.634], [6.965, 7.058, 23.643], [1.708, 4.203, 21.632], [3.327, 8.194, 17.107], [10.453, 4.25, 23.588], [3.456, 4.254, 23.589], [2.748, 9.976, 16.414], [7.956, 8.082, 17.355], [4.128, 3.725, 11.213], [5.316, 4.712, 17.919], [6.21, 3.27, 17.579], [9.247, 5.396, 14.255], [3.148, 7.614, 15.029], [7.664, 9.66, 16.285], [5.843, 9.99, 13.818], [0.124, 3.141, 18.796], [3.081, 5.643, 19.931], [3.228, 5.083, 12.19], [4.143, 5.169, 13.81], [9.49, 3.005, 15.993], [3.162, 2.933, 18.923], [0.0, 0.06, 14.395], [7.198, 1.225, 18.739], [5.222, 2.204, 12.978], [6.507, 3.229, 15.797], [7.791, 1.594, 11.362], [2.853, 0.337, 14.832], [5.525, 2.057, 14.763]]}, "structure_after_r2SCAN": {"cell_angstrom": [10.5, 10.5, 29.0], "elements": "O Si O O Si O O O Si O O O Si Si O O Si O O Si Si Si O O O O O O O Si Si O O Si O Si Si O Si O O O O O O O Si O O Si O Si O Si O Si O O O Si O O O Si O O Si Si O O O O O O Hf O O Hf O Hf O Hf O O Hf O O O O O O Hf O O Hf Hf O O Hf O Hf O O O O O O Hf Hf Hf O Hf O Hf Hf O Hf O O O O Hf O O O Hf Hf O O Hf O O O Hf O O Hf O O O Hf O O O O O O Al O O Te Al O O Te O O O Al Al O O O Al Al", "tags": "111010011110011110000000011011011100110100001000111110100110100100001011222122221211212122112121111122112111112221121122112212211222121112221221111111111111111111111", "positions_angstrom": [[7.003, 9.574, 12.319], [8.345, 0.1, 11.842], [5.952, 6.154, 9.276], [5.727, 4.44, 7.445], [1.968, 8.027, 13.777], [9.86, 3.636, 6.045], [4.069, 10.345, 7.784], [7.605, 7.696, 10.537], [2.013, 0.784, 10.69], [7.016, 3.848, 9.872], [6.05, 6.944, 12.612], [3.89, 1.062, 5.441], [5.192, 7.603, 6.229], [4.416, 2.128, 11.546], [0.936, 4.699, 9.935], [3.287, 5.653, 9.135], [1.694, 5.967, 9.282], [2.062, 2.992, 5.794], [9.553, 6.292, 6.203], [6.739, 4.906, 8.602], [4.602, 10.347, 6.238], [10.162, 10.208, 6.671], [0.714, 2.523, 7.981], [4.682, 3.587, 5.357], [3.867, 2.398, 7.7], [8.614, 7.704, 13.013], [2.907, 1.517, 11.818], [0.279, 1.008, 5.874], [8.889, 2.259, 9.111], [8.46, 8.647, 9.533], [3.622, 2.554, 6.08], [1.558, 7.288, 10.193], [2.013, 9.694, 10.918], [7.252, 7.859, 12.122], [6.201, 0.14, 6.406], [4.479, 6.776, 9.073], [9.758, 6.569, 13.206], [0.516, 1.394, 10.464], [4.22, 1.172, 8.726], [2.702, 1.046, 9.3], [7.399, 4.626, 5.469], [4.439, 8.884, 5.531], [8.222, 4.952, 7.916], [5.248, 6.187, 5.434], [5.056, 1.465, 10.108], [1.017, 6.368, 7.91], [5.783, 4.693, 5.852], [9.318, 7.638, 8.539], [10.142, 6.03, 11.726], [0.168, 4.55, 11.37], [2.79, 7.716, 12.406], [2.654, 8.24, 10.89], [9.391, 0.271, 13.016], [8.778, 4.847, 6.369], [4.091, 7.944, 10.156], [7.301, 9.563, 6.909], [8.658, 9.953, 6.13], [1.398, 4.12, 12.417], [0.597, 7.178, 13.864], [10.303, 7.266, 7.294], [6.579, 0.618, 14.65], [10.142, 0.188, 8.225], [4.367, 7.405, 7.6], [8.186, 2.846, 10.439], [7.586, 9.566, 8.511], [0.325, 8.695, 6.641], [10.347, 1.604, 8.992], [0.586, 2.57, 6.366], [9.361, 3.608, 11.291], [6.732, 8.081, 6.506], [9.03, 9.752, 10.607], [2.034, 4.024, 16.317], [8.601, 9.284, 21.281], [5.102, 6.561, 21.48], [1.602, 8.036, 22.866], [6.777, 5.95, 15.487], [3.344, 1.64, 23.29], [10.348, 0.199, 21.76], [5.095, 4.032, 21.283], [10.348, 5.448, 21.767], [1.976, 6.532, 17.404], [5.104, 8.035, 22.87], [4.764, 9.618, 17.397], [1.216, 1.337, 14.722], [6.85, 0.197, 21.767], [1.521, 9.578, 13.787], [6.847, 1.637, 23.295], [4.074, 10.27, 13.468], [10.352, 9.331, 23.233], [1.6, 6.561, 21.478], [10.264, 0.358, 19.65], [8.889, 4.284, 19.095], [1.598, 1.312, 21.474], [-0.08, 8.172, 19.032], [8.596, 2.784, 22.871], [1.458, 6.951, 19.29], [3.114, 8.197, 18.951], [3.381, 0.368, 19.508], [5.198, 6.682, 14.568], [3.935, 1.636, 15.444], [1.596, 2.783, 22.867], [6.855, 9.331, 23.243], [4.722, 6.792, 16.694], [9.85, 9.679, 15.594], [3.351, 6.891, 23.29], [6.127, 7.691, 19.01], [1.526, 1.119, 17.513], [3.617, 0.847, 17.41], [8.987, 9.376, 19.172], [3.238, 4.739, 17.79], [10.348, 1.636, 23.291], [3.349, 5.448, 21.765], [8.6, 6.562, 21.479], [0.751, 2.602, 16.326], [1.419, 1.898, 19.33], [8.598, 1.314, 21.478], [8.195, 4.397, 15.416], [8.41, 5.092, 17.262], [3.354, 9.334, 23.241], [10.353, 6.889, 23.294], [5.535, 1.593, 17.663], [6.634, 6.313, 17.736], [5.107, 9.282, 21.285], [5.1, 1.31, 21.481], [7.235, 5.389, 19.492], [8.602, 8.035, 22.868], [6.849, 5.447, 21.768], [10.406, 5.518, 19.66], [5.805, 8.487, 14.712], [3.349, 0.198, 21.764], [6.839, 4.08, 23.244], [1.606, 9.282, 21.28], [8.268, 0.157, 17.478], [5.096, 2.785, 22.869], [6.843, -0.094, 19.628], [7.578, 2.755, 18.404], [4.873, 9.1, 19.298], [8.59, 4.034, 21.286], [6.853, 6.887, 23.295], [1.596, 4.032, 21.284], [3.239, 8.114, 16.846], [10.341, 4.079, 23.24], [3.344, 4.082, 23.241], [2.706, 9.912, 16.108], [8.145, 8.101, 17.389], [4.061, 3.68, 11.11], [5.286, 4.592, 17.712], [6.17, 3.179, 17.345], [9.218, 5.335, 14.043], [3.044, 7.496, 14.851], [8.037, 9.423, 16.001], [5.71, 9.915, 13.761], [0.048, 3.04, 18.449], [2.998, 5.51, 19.6], [3.143, 5.006, 12.098], [4.032, 4.991, 13.707], [9.44, 2.917, 15.662], [3.036, 2.871, 18.553], [0.089, 0.042, 14.244], [7.051, 1.087, 18.386], [5.304, 2.228, 12.854], [6.463, 3.208, 15.57], [7.749, 1.537, 11.325], [2.837, 0.362, 14.567], [5.503, 1.99, 14.62]]}, "run_times": ["melt and quench of 2 cells with the learned potential PET-MAD, 64 runs (165 atoms): 1,908 to 4,987 s each on 4 vCPUs (AMD EPYC, Intel Xeon).", "r²SCAN relaxation, 128 runs (165 atoms): 108 to 736 s each on 16 vCPUs (AMD EPYC, Intel Xeon).", "HSE06 single point, 4 runs (165 atoms): 373 to 729 s each on 16 vCPUs (AMD EPYC, Intel Xeon)."]}